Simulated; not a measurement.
{"series": "Responses to fields and strains: AlN with 4 X on cation sites and 4 Si on cation sites, in a cell of 48 formula units, as a film at -3% strain", "what_changes": "the element X", "about": "These values are gathered from the members' own records, and the series may have further members that aren't given here. A pair of members is compared in the methods that have both. The methods disagree on it if two put it in opposite orders, each by more than any stated margin, and it's otherwise too close to tell if one is within that margin. Signs are counted likewise. A percentage is null where the mean size is within the margin. Agreement between methods doesn't show that they're right.", "quantities": [{"quantity": "the wurtzite phase's static permittivity along c", "methods_and_checks": ["DFT, for one domain at 0 K, from structures that the learned potential PET-MAD proposed. Each functional has its own relaxations. Against measurements, the static permittivity of stress-free cells in r²SCAN+rVV10 had errors of −35 to +15% (9 values) in AlN and its alloys."], "members": [{"member": "Mg", "r²SCAN+rVV10": 8.84, "r²SCAN": 8.87, "PBEsol": 9.45, "LDA": 9.2}, {"member": "Ca", "r²SCAN+rVV10": 9.57, "r²SCAN": 9.59, "PBEsol": 10.23, "LDA": 10.0}, {"member": "Zn", "r²SCAN+rVV10": 9.05, "r²SCAN": 9.1, "PBEsol": 9.67, "LDA": 9.41}], "agreement": {"margin": 0.05, "all methods": {"on_each_member's_sign": {"agree": 3, "disagree": 0}, "on_each_pair's_order": {"agree": 3, "disagree": 0}}, "r²SCAN against r²SCAN+rVV10": {"on_each_member's_sign": {"agree": 3, "disagree": 0}, "on_each_pair's_order": {"agree": 3, "disagree": 0}, "mean_difference": 0.0333, "mean_absolute_difference_as_percent_of_the_mean_size": 0.4, "mean_absolute_difference_in_changes_between_members_as_percent_of_their_mean_size": 4.1}, "PBEsol against r²SCAN+rVV10": {"on_each_member's_sign": {"agree": 3, "disagree": 0}, "on_each_pair's_order": {"agree": 3, "disagree": 0}, "mean_difference": 0.63, "mean_absolute_difference_as_percent_of_the_mean_size": 6.9, "mean_absolute_difference_in_changes_between_members_as_percent_of_their_mean_size": 6.8}, "LDA against r²SCAN+rVV10": {"on_each_member's_sign": {"agree": 3, "disagree": 0}, "on_each_pair's_order": {"agree": 3, "disagree": 0}, "mean_difference": 0.383, "mean_absolute_difference_as_percent_of_the_mean_size": 4.2, "mean_absolute_difference_in_changes_between_members_as_percent_of_their_mean_size": 9.6}}}, {"quantity": "the wurtzite phase's e33, in C/m²", "methods_and_checks": ["DFT, for one domain at 0 K, from structures that the learned potential PET-MAD proposed. Each functional has its own relaxations. Against measurements, the constants e of stress-free cells in r²SCAN+rVV10 had errors of −13 to +24% (14 values) in AlN and its alloys."], "members": [{"member": "Mg", "r²SCAN+rVV10": 0.98, "r²SCAN": 0.94, "PBEsol": 1.04, "LDA": 1.11}, {"member": "Ca", "r²SCAN+rVV10": 0.95, "r²SCAN": 0.9, "PBEsol": 1.01, "LDA": 1.09}, {"member": "Zn", "r²SCAN+rVV10": 0.92, "r²SCAN": 0.87, "PBEsol": 0.97, "LDA": 1.04}], "agreement": {"margin": 0.015, "all methods": {"on_each_member's_sign": {"agree": 3, "disagree": 0}, "on_each_pair's_order": {"agree": 3, "disagree": 0}}, "r²SCAN against r²SCAN+rVV10": {"on_each_member's_sign": {"agree": 3, "disagree": 0}, "on_each_pair's_order": {"agree": 3, "disagree": 0}, "mean_difference": -0.0467, "mean_absolute_difference_as_percent_of_the_mean_size": 4.9, "mean_absolute_difference_in_changes_between_members_as_percent_of_their_mean_size": 16.7}, "PBEsol against r²SCAN+rVV10": {"on_each_member's_sign": {"agree": 3, "disagree": 0}, "on_each_pair's_order": {"agree": 3, "disagree": 0}, "mean_difference": 0.0567, "mean_absolute_difference_as_percent_of_the_mean_size": 6.0, "mean_absolute_difference_in_changes_between_members_as_percent_of_their_mean_size": 16.7}, "LDA against r²SCAN+rVV10": {"on_each_member's_sign": {"agree": 3, "disagree": 0}, "on_each_pair's_order": {"agree": 3, "disagree": 0}, "mean_difference": 0.13, "mean_absolute_difference_as_percent_of_the_mean_size": 13.7, "mean_absolute_difference_in_changes_between_members_as_percent_of_their_mean_size": 33.3}}}, {"quantity": "the wurtzite phase's d33 with its plane clamped, in pm/V", "methods_and_checks": ["DFT, for one domain at 0 K, from structures that the learned potential PET-MAD proposed. Each functional has its own relaxations. Against measurements, the constants d of stress-free cells in r²SCAN+rVV10 had errors of −22 to +28% (9 values) in AlN and its alloys."], "members": [{"member": "Mg", "r²SCAN+rVV10": 2.19, "r²SCAN": 2.1, "PBEsol": 2.5, "LDA": 2.53}, {"member": "Ca", "r²SCAN+rVV10": 2.34, "r²SCAN": 2.22, "PBEsol": 2.66, "LDA": 2.72}, {"member": "Zn", "r²SCAN+rVV10": 1.97, "r²SCAN": 1.88, "PBEsol": 2.24, "LDA": 2.27}], "agreement": {"margin": 0.05, "all methods": {"on_each_member's_sign": {"agree": 3, "disagree": 0}, "on_each_pair's_order": {"agree": 3, "disagree": 0}}, "r²SCAN against r²SCAN+rVV10": {"on_each_member's_sign": {"agree": 3, "disagree": 0}, "on_each_pair's_order": {"agree": 3, "disagree": 0}, "mean_difference": -0.1, "mean_absolute_difference_as_percent_of_the_mean_size": 4.6, "mean_absolute_difference_in_changes_between_members_as_percent_of_their_mean_size": 8.1}, "PBEsol against r²SCAN+rVV10": {"on_each_member's_sign": {"agree": 3, "disagree": 0}, "on_each_pair's_order": {"agree": 3, "disagree": 0}, "mean_difference": 0.3, "mean_absolute_difference_as_percent_of_the_mean_size": 13.8, "mean_absolute_difference_in_changes_between_members_as_percent_of_their_mean_size": 13.5}, "LDA against r²SCAN+rVV10": {"on_each_member's_sign": {"agree": 3, "disagree": 0}, "on_each_pair's_order": {"agree": 3, "disagree": 0}, "mean_difference": 0.34, "mean_absolute_difference_as_percent_of_the_mean_size": 15.7, "mean_absolute_difference_in_changes_between_members_as_percent_of_their_mean_size": 21.6}}}, {"quantity": "the wurtzite phase's thickness coupling kt², in %", "methods_and_checks": ["DFT, for one domain at 0 K, from structures that the learned potential PET-MAD proposed. Each functional has its own relaxations. Against measurements, the coupling of stress-free cells in r²SCAN+rVV10 had errors of −4 to +94% (7 values) in AlN and its alloys."], "members": [{"member": "Mg", "r²SCAN+rVV10": 2.7, "r²SCAN": 2.5, "PBEsol": 3.0, "LDA": 3.3}, {"member": "Ca", "r²SCAN+rVV10": 2.6, "r²SCAN": 2.3, "PBEsol": 2.9, "LDA": 3.2}, {"member": "Zn", "r²SCAN+rVV10": 2.2, "r²SCAN": 2.0, "PBEsol": 2.5, "LDA": 2.8}], "agreement": {"margin": 0.15, "all methods": {"on_each_member's_sign": {"agree": 3, "disagree": 0}, "on_each_pair's_order": {"agree": 2, "disagree": 0, "too_close_to_tell": 1}}, "r²SCAN against r²SCAN+rVV10": {"on_each_member's_sign": {"agree": 3, "disagree": 0}, "on_each_pair's_order": {"agree": 2, "disagree": 0, "too_close_to_tell": 1}, "mean_difference": -0.233, "mean_absolute_difference_as_percent_of_the_mean_size": 9.3, "mean_absolute_difference_in_changes_between_members_as_percent_of_their_mean_size": 20.0}, "PBEsol against r²SCAN+rVV10": {"on_each_member's_sign": {"agree": 3, "disagree": 0}, "on_each_pair's_order": {"agree": 2, "disagree": 0, "too_close_to_tell": 1}, "mean_difference": 0.3, "mean_absolute_difference_as_percent_of_the_mean_size": 12.0, "mean_absolute_difference_in_changes_between_members_as_percent_of_their_mean_size": 0.0}, "LDA against r²SCAN+rVV10": {"on_each_member's_sign": {"agree": 3, "disagree": 0}, "on_each_pair's_order": {"agree": 2, "disagree": 0, "too_close_to_tell": 1}, "mean_difference": 0.6, "mean_absolute_difference_as_percent_of_the_mean_size": 24.0, "mean_absolute_difference_in_changes_between_members_as_percent_of_their_mean_size": 0.0}}}, {"quantity": "the wurtzite phase's C33, in GPa", "methods_and_checks": ["DFT, for one domain at 0 K, from structures that the learned potential PET-MAD proposed. Each functional has its own relaxations. Against measurements, the stiffness of stress-free cells in r²SCAN+rVV10 had errors of −16 to +14% (19 values) in AlN and its alloys."], "members": [{"member": "Mg", "r²SCAN+rVV10": 449.0, "r²SCAN": 446.0, "PBEsol": 417.0, "LDA": 438.0}, {"member": "Ca", "r²SCAN+rVV10": 408.0, "r²SCAN": 405.0, "PBEsol": 381.0, "LDA": 400.0}, {"member": "Zn", "r²SCAN+rVV10": 466.0, "r²SCAN": 462.0, "PBEsol": 435.0, "LDA": 457.0}], "agreement": {"margin": 1.5, "all methods": {"on_each_member's_sign": {"agree": 3, "disagree": 0}, "on_each_pair's_order": {"agree": 3, "disagree": 0}}, "r²SCAN against r²SCAN+rVV10": {"on_each_member's_sign": {"agree": 3, "disagree": 0}, "on_each_pair's_order": {"agree": 3, "disagree": 0}, "mean_difference": -3.33, "mean_absolute_difference_as_percent_of_the_mean_size": 0.8, "mean_absolute_difference_in_changes_between_members_as_percent_of_their_mean_size": 1.7}, "PBEsol against r²SCAN+rVV10": {"on_each_member's_sign": {"agree": 3, "disagree": 0}, "on_each_pair's_order": {"agree": 3, "disagree": 0}, "mean_difference": -30.0, "mean_absolute_difference_as_percent_of_the_mean_size": 6.8, "mean_absolute_difference_in_changes_between_members_as_percent_of_their_mean_size": 8.6}, "LDA against r²SCAN+rVV10": {"on_each_member's_sign": {"agree": 3, "disagree": 0}, "on_each_pair's_order": {"agree": 3, "disagree": 0}, "mean_difference": -9.33, "mean_absolute_difference_as_percent_of_the_mean_size": 2.1, "mean_absolute_difference_in_changes_between_members_as_percent_of_their_mean_size": 5.2}}}]}